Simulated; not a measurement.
{"formula": "Cd3TeO6", "space_group": "P2_1/c", "property": "Bader charges", "method": {"name": "r²SCAN, with Bader's analysis of the density", "program": "our DFT code", "known_error": "In our tests on over 100 crystals, our DFT code's and VASP's mean charges of an element differed by 0.01 e in the median, and by about 0.3 e at most, in perchlorates, where our DFT code's match a calculation with all the electrons."}, "notes": ["A Bader charge is not an oxidation state: in a salt it's usually smaller, and in an alloy it also counts how the atoms share the space.", "Our own script averages the atoms' charges, and gives any maximum of the density on a bond between two like atoms of a non-metal or metalloid to those atoms.", "The values leave out spin–orbit coupling.", "The remaining notes are on the crystal's structure and ground state.", "A real form can lie above another if it is made at high pressure or temperature. DFT can also misrank two forms, as r²SCAN puts rutile above anatase, and hcp Co above bcc.", "The gap of an oxide of Zn, Cd, In or tetravalent Sn in r²SCAN is often half the real one."], "values": {"mean_charges_e": {"Cd": 1.36, "Te": 3.4, "O": -1.25}, "mean_basin_volumes_Å3": {"Cd": 14.1, "Te": 8.5, "O": 12.5}}, "structure": {"cell": {"a": 5.506, "b": 5.66, "c": 9.757, "beta": 124.36}, "sites": [["Cd", "2a", 0, 0, 0], ["Cd", "4e", 0.2288, 0.0471, 0.7418], ["Te", "2d", 0.5, 0, 0.5], ["O", "4e", 0.1607, 0.1767, 0.4495], ["O", "4e", 0.2529, 0.7211, 0.419], ["O", "4e", 0.3981, 0.0728, 0.278]], "relaxed_in": "r²SCAN", "starting_structure": "a calculated one from the Materials Project"}, "ground_state": {"method": "r²SCAN", "program": "our DFT code", "energy_above_hull_meV_per_atom": 10, "magnetic_order": "none"}, "notes_on_the_results": {"notes": ["The remaining notes are on the crystal's structure and ground state.", "The crystal lies 10 meV per atom above another structure of this formula, one from OQMD in space group R-3."]}, "run_times": {"this_property": ["Our DFT code, r²SCAN single point with Bader charges (20 atoms, 150 k-points): 14 s on 16 vCPUs (AMD EPYC)."]}}